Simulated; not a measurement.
{"formula": "Hg3Se2Br2", "space_group": "C2/m", "property": "Bader charges", "method": {"name": "r²SCAN+rVV10, with Bader's analysis of the density", "program": "our DFT code", "known_error": "In our tests on over 100 crystals, our DFT code's and VASP's mean charges of an element differed by 0.01 e in the median, and by about 0.3 e at most, in perchlorates, where our DFT code's match a calculation with all the electrons."}, "notes": ["Sites are numbered by element in the order of the structure's list, and are given only where an element's atoms differ by 0.05 e or more.", "A Bader charge is not an oxidation state: in a salt it's usually smaller, and in an alloy it also counts how the atoms share the space.", "Our own script averages the atoms' charges, and gives any maximum of the density on a bond between two like atoms of a non-metal or metalloid to those atoms.", "The values leave out spin–orbit coupling.", "The remaining notes are on the crystal's structure and ground state.", "The gap in r²SCAN+rVV10 is typically 20 to 30% too narrow, by our tests."], "values": {"mean_charges_e": {"Hg": 0.52, "Se": -0.21, "Br": -0.58}, "charges_of_unlike_sites_e": {"Br1": -0.51, "Br2": -0.6, "Br3": -0.57, "Br4": -0.63}, "mean_basin_volumes_Å3": {"Hg": 24.3, "Se": 30.0, "Br": 34.6}}, "structure": {"cell": {"a": 17.515, "b": 9.339, "c": 9.889, "beta": 90.53}, "sites": [["Hg", "4e", 0.25, 0.25, 0], ["Hg", "4g", 0, 0.2382, 0], ["Hg", "4i", 0.2262, 0, 0.2842], ["Hg", "4i", 0.4723, 0, 0.7263], ["Hg", "8j", 0.1231, 0.224, 0.7044], ["Se", "8j", 0.0202, 0.232, 0.2535], ["Se", "8j", 0.2334, 0.268, 0.2538], ["Br", "4i", 0.1173, 0, 0.5057], ["Br", "4i", 0.1272, 0, 0.9764], ["Br", "4i", 0.3762, 0, 0.4718], ["Br", "4i", 0.3768, 0, 0.0259]], "relaxed_in": "r²SCAN+rVV10", "starting_structure": "a measured one from the Crystallography Open Database"}, "ground_state": {"method": "r²SCAN+rVV10", "program": "our DFT code", "energy_above_hull_meV_per_atom": 0, "magnetic_order": "none"}, "run_times": {"this_property": ["Our DFT code, r²SCAN+rVV10 single point with Bader charges (28 atoms, 50 k-points): 24 s on 16 vCPUs (AMD EPYC)."]}}